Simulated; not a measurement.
{"formula": "SrCu2Se2", "space_group": "P-3m1", "property": "spin–orbit splittings at the band edges", "method": {"name": "r²SCAN with spin–orbit coupling", "program": "dft", "known_error": "In our tests on 11 semiconductors with no atom heavier than tellurium, r²SCAN's split-off energies were typically 5% under the measured ones (in Carrier and Wei, arXiv:cond-mat/0403409), while its gaps are usually too narrow, and its spin splittings have had only one test against measurement (Sakano et al., arXiv:1205.3005)."}, "notes": ["The bands, and so the gap, were made self-consistent with spin–orbit coupling, with no atom moved.", "The crystal has an inversion, which with time reversal keeps every level twofold, so no band's spins are split.", "The remaining notes are on the crystal's structure and ground state.", "r²SCAN puts Cu's and Ag's filled d levels too high, so such a compound's gap is typically 0.6 to 1.1 eV too narrow, and can close."], "caution": "The crystal's structure or ground state is in some doubt; see the notes after the results.", "values": {"r²SCAN_gap_without_the_coupling_eV": 0.95, "r²SCAN_gap_with_the_coupling_eV": 0.9, "valence_top_at": "Γ", "conduction_bottom_at": "Γ", "valence_split_off_energy_eV": 0.14, "valence_spin_splitting_meV": 0, "valence_spin_splitting_coefficient_α_eV_Å": 0, "conduction_spin_splitting_meV": 0, "conduction_spin_splitting_coefficient_α_eV_Å": 0}, "structure": {"cell": {"a": 4.16, "c": 7.018}, "sites": [["Sr", "1a", 0, 0, 0], ["Cu", "2d", "1/3", "2/3", 0.3707], ["Se", "2d", "1/3", "2/3", 0.7281]], "relaxed_in": "r²SCAN", "starting_structure": "a calculated one from the Alexandria database"}, "ground_state": {"method": "r²SCAN", "program": "dft", "energy_above_hull_meV_per_atom": 68, "magnetic_order": "none"}, "notes_on_the_results": {"notes": ["Without the coupling, the valence edge at Γ has three levels within 141 meV. With it, the second pair of levels there lies 60 meV lower than the first, and the third 219 meV lower. That fits one threefold level which the crystal field has split, with a split-off energy of 136 meV, though the levels' orbitals weren't examined.", "Without the coupling, the conduction edge isn't a threefold level that lies clear of the other bands, so it gets no split-off energy.", "The remaining notes are on the crystal's structure and ground state.", "Another structure of this formula, one built by analogy in space group Pnma, lies 32 meV per atom below the crystal."]}, "run_times": {"this_property": ["r²SCAN+SOC single point with band energies (5 atoms, 196 k-points, with a search for the band edges over many further k-points): 7 s on 16 vCPUs (AMD EPYC)."]}}